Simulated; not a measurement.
{"formula": "TiOF2", "space_group": "C222_1", "property": "orbital make-up of the electronic states", "method": {"name": "r²SCAN+rVV10, with Löwdin's projections of the states", "program": "our DFT code", "known_error": "In our tests on 61 crystals, our DFT code and VASP agreed within 0.05 eV on a centre and 1 point on a share nine times in ten, but another choice of orbitals often changes a share by 10 to 60% of itself, and typically moves a centre by 0.1 eV, or by 0.3 for an early metal's d and 0.7 for a metal's p."}, "notes": ["Our DFT code projects the states on free atoms' orbitals, made orthogonal by Löwdin's method, and our own script averages over energy, so counts and shares are approximate.", "A shell's centre is the mean energy of the middle 80% of its filled states, over all its element's atoms, and its marks are the means around their 10% and 90% points. Its count includes its share of the bonds, so a formally empty shell has one too.", "What a shell has below the lowest energy that is counted, as in the 2s bands of N, O and F, is left out, so its count can be short.", "Energies are from the valence-band top, and states are counted down to −12 eV. A shell may have gaps between its marks, so its centre is a mean and needn't be a level. Weight in a distant band can pull a mark far out, and the centre too.", "The shares of the highest filled and the lowest empty state are means over any states that are degenerate with them. Those within 0.3 eV can differ, since a flatter band nearby can outweigh that state.", "The rest of the states lies in shells that aren't named, such as most elements' outer s, or in no orbital, as between the atoms. Most metals' empty p shells aren't projected on, so their neighbours' counts and shares take in part of that weight.", "The remaining notes are on the crystal's structure and ground state.", "In a wide-gap oxide of Ti, V, Nb, Ta, Mo or W, the gap in r²SCAN+rVV10 is typically 0 to 15% below the measured edge of absorption, by our tests."], "caution": "The crystal's structure or ground state is in some doubt; see the notes after the results.", "values": {"filled_shells": {"Ti 3d": {"electrons_per_atom": 1.8, "centre_eV": -2.92, "lower_mark_eV": -4.4, "upper_mark_eV": -0.7}, "O 2p": {"electrons_per_atom": 4.7, "centre_eV": -1.38, "lower_mark_eV": -3.4, "upper_mark_eV": -0.1}, "F 2p": {"electrons_per_atom": 5.5, "centre_eV": -2.94, "lower_mark_eV": -4.4, "upper_mark_eV": -1.4}}, "shares_within_0.3_eV_of_the_valence_band_top_percent": {"O 2p": 78, "F 2p": 14, "Ti 3d": 7, "the rest": 1}, "shares_within_0.3_eV_of_the_conduction_band_bottom_percent": {"Ti 3d": 92, "F 2p": 6, "O 2p": 1, "the rest": 1}, "shares_of_the_highest_filled_state_percent": {"O 2p": 82, "F 2p": 13, "Ti 3d": 4, "the rest": 1}, "shares_of_the_lowest_empty_state_percent": {"Ti 3d": 95, "F 2p": 3, "the rest": 1}}, "structure": {"cell": {"a": 4.913, "b": 8.72, "c": 9.029}, "sites": [["Ti", "8c", 0.2228, 0.1548, 0.3774], ["O", "4a", 0.6933, 0, 0], ["O", "4b", 0, 0.6515, 0.25], ["F", "4b", 0, 0.0202, 0.25], ["F", "4b", 0, 0.2958, 0.25], ["F", "8c", 0.1315, 0.1848, 0.9941]], "relaxed_in": "r²SCAN+rVV10", "starting_structure": "a calculated one from the Materials Project"}, "ground_state": {"method": "r²SCAN+rVV10", "program": "our DFT code", "energy_above_hull_meV_per_atom": 16, "magnetic_order": "none"}, "notes_on_the_results": {"notes": ["The remaining notes are on the crystal's structure and ground state.", "The crystal's relaxation began in space group P2_1 with 16 atoms in the primitive cell, and ended within 0.03 Å of the higher symmetry of space group C222_1.", "The crystal's strongest bonds, judged by their lengths, formed layers before its relaxation, and now form a three-dimensional network.", "The crystal lies 16 meV per atom above another structure of this formula, one from our own calculations in space group P3_121."]}, "run_times": {"this_property": ["Our DFT code, r²SCAN+rVV10 single point with density of states (16 atoms, 108 k-points, 1,014-point k-mesh for the density of states): 55 s on 16 vCPUs (AMD EPYC)."]}}